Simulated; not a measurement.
{"formula": "Ti2Co3Sn", "space_group": "P-3m1", "property": "magnetocrystalline anisotropy and orbital moments", "method": {"name": "r²SCAN with spin–orbit coupling, in the projected form, by second variation, summed by tetrahedra", "program": "dft", "known_error": "On 20 ferromagnetic metals in our tests, given their measured structures and orders, it had the measured easy direction for 16 and the anisotropy constant within a factor of two for 10, but another order can reverse its sign. r²SCAN has no unique form for spins that can tilt. On 60 random magnets with small cells, in the DFT code but with smearing, older PAW data and coarser k-meshes, the spin–orbit part in its multicollinear form, which we trust less, differed from the projected form's by a median of 21%, and had the other sign for 6. In the projected form, second variation came within 10% of self-consistent runs for 56 of the 58 of those that had both."}, "notes": ["The anisotropy field is 2K/M, the magnetic hardness is √(K/μ₀M²), and the bound on the energy product is for a coercivity as large as that field.", "The anisotropy is for 0 K, and includes the dipolar energy. We haven't tested the orbital moments against measurements.", "An element's sites are numbered as they come in the structure.", "The remaining notes are on the crystal's structure and ground state.", "r²SCAN can give a metal moments that are too large, or that the real one lacks, and can choose the wrong order."], "caution": "Some of these results are doubtful; see the notes after them.", "values": {"anisotropy_constant_MJ_per_m3": 0.0095, "anisotropy_energy_meV_per_magnetic_atom": 0.0016, "easy_axis": "c", "direction_is_clear_of_the_k_point_error": true, "anisotropy_field_T": 0.057, "magnetic_hardness_parameter": 0.26, "bound_on_the_energy_product_kJ_per_m3": 17, "spin_magnetisation_T": 0.42, "orbital_moments_μB": {"spins along c": {"Ti1": -0.016, "Ti2": -0.011, "Ti3": -0.01, "Co1": 0.036, "Co2": 0.037, "Co3": 0.045}, "spins along a": {"Ti1": -0.012, "Ti2": -0.01, "Ti3": -0.01, "Co1": 0.039, "Co2": 0.04, "Co3": 0.041}}}, "structure": {"cell": {"a": 4.257, "c": 10.508}, "sites": [["Ti", "1a", 0, 0, 0], ["Ti", "1b", 0, 0, 0.5], ["Ti", "2d", "1/3", "2/3", 0.1681], ["Co", "2c", 0, 0, 0.2395], ["Co", "2d", "1/3", "2/3", 0.4184], ["Co", "2d", "1/3", "2/3", 0.9246], ["Sn", "2d", "1/3", "2/3", 0.6683]], "relaxed_in": "r²SCAN", "starting_structure": "a calculated one from the Alexandria database"}, "ground_state": {"method": "r²SCAN", "program": "dft", "energy_above_hull_meV_per_atom": 0, "magnetic_order": "ferromagnetic"}, "notes_on_the_results": {"notes": ["Spin–orbit coupling is added to the collinear state by second variation. In r²SCAN the spin moments within atomic spheres are Ti1 −0.36, Ti2 −0.21, Ti3 −0.17, Co1 1.25, Co2 1.29, Co3 1.44 μB. The magnetic atoms are taken to be those of Co1, Co2 and Co3.", "The easy axis is c. Spins at right angles to it, along a, cost 0.0016 meV per magnetic atom more, so K = 0.0095 MJ/m³, to within about 0.0029 from the k-points and how they are summed.", "In meV per magnetic atom, the energy along a less that along c is made of +0.0007 from spin–orbit coupling in second variation with smearing, +0.0008 from removing the smearing and +0.0002 from the dipolar fields between the atoms (without a sample's shape). Half the change in each element's spin–orbit energy is Ti +0.0025, Co −0.0025, Sn +0.0008. That splits what two elements cause together equally between them, and would add up to the first part if second order were exact. The shares leave out what removing the smearing adds, so they are at best a rough guide to which element causes the anisotropy.", "Orbital moments are means over a site's atoms, projected on orthogonalised (Löwdin) atomic orbitals, in second variation, and positive where parallel to the atom's spin.", "The elements' parts nearly cancel, so second variation may be far off a self-consistent result.", "The dipolar part is summed over the spin density of the run without spin–orbit coupling. It leaves out each atom's field on itself, taking an atom to be all the points that lie nearest to it.", "In its projected form, r²SCAN sees the spin density only along the direction that is being tested, so a tilt of the spins away from that direction has no exchange field.", "The finest k-mesh has 1,944 points. The directions' energies are summed on it by tetrahedra, which have no smearing but converge more slowly with the k-mesh. The density, the spin and orbital moments and the elements' shares have a Gaussian smearing of 0.1 eV. The PAW data and the cutoff, of 561 eV, are the defaults of the DFT code."]}, "run_times": {"this_property": ["r²SCAN single point (12 atoms, 243 k-points, spin-polarised): 30 s on 4 vCPUs (Intel Xeon).", "NumPy and SciPy, dipolar sum over the spin density: 9 s on 4 vCPUs (Intel Xeon).", "r²SCAN single point with force-theorem magnetic anisotropy, continued from the converged state (12 atoms, 243 k-points, 1,944-point k-mesh for the non-self-consistent bands, spin-polarised): 5.3 min on 4 vCPUs (Intel Xeon).", "Together these used 24 vCPU-minutes."]}}